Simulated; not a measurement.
{"formula": "Mn3O(SeO3)3", "space_group": "C2/m", "property": "magnetic moments under pressure", "method": {"name": "r²SCAN+U (U = 1.7 eV on Mn), from cells of slightly less and more volume with the shape and atoms relaxed, at 0 K", "program": "dft", "known_error": "In our tests of r²SCAN on three strongly magnetic metals, the net moment's fall with pressure was within 12% of the measured one in two of them, but three times too small in YFe₂, and in 29 crystals whose d ln m/d ln V was 1 or more, another meta-GGA found no magnetic order in half, and typically differed by a factor of two in the rest."}, "notes": ["The remaining notes are on the crystal's structure and ground state.", "r²SCAN+U can choose the wrong magnetic order, or give one to a crystal that really has none."], "caution": "The crystal's structure or ground state is in some doubt; see the notes after the results.", "structure": {"cell": {"a": 15.663, "b": 6.687, "c": 9.737, "beta": 118.85}, "sites": [["Mn", "4e", 0.25, 0.25, 0], ["Mn", "4f", 0.25, 0.25, 0.5], ["Mn", "4i", 0.1162, 0, 0.0846], ["Se", "4i", 0.0276, 0, 0.3337], ["Se", "4i", 0.3619, 0, 0.3275], ["Se", "4i", 0.3893, 0, 0.8294], ["O", "4i", 0.0159, 0, 0.1417], ["O", "4i", 0.1926, 0, 0.9861], ["O", "4i", 0.2503, 0, 0.3285], ["O", "4i", 0.285, 0, 0.6546], ["O", "8j", 0.1004, 0.2001, 0.4087], ["O", "8j", 0.1342, 0.3041, 0.0795], ["O", "8j", 0.1501, 0.2992, 0.7867]], "relaxed_in": "r²SCAN+U (U = 1.7 eV on Mn)", "starting_structure": "a calculated one from the Materials Project"}, "values": {"log_moment_slope_with_log_volume": 0.11, "hydrostatic_bulk_modulus_GPa": 40.1}, "ground_state": {"method": "r²SCAN+U", "program": "dft", "energy_above_hull_meV_per_atom": 0, "magnetic_order": "ferrimagnetic", "kind_of_order_is_decided_in_this_method": false}, "notes_on_the_results": {"notes": ["With 2% less and more volume (steps of 0.02 in ln V), and the shape and atoms relaxed, in the same magnetic order, the pressure changes by +0.85 and −0.75 GPa, which is a bulk modulus of 40.1 GPa. Each 1% of volume changes a by 0.67%, b by 0.03% and c by 0.35%, and the angles too.", "The integral of the spin density's size, which is 0.83 μB per atom, changes by −0.22% when squeezed and by +0.22% when stretched, so d ln m/d ln V is 0.11. The net moment changes by −0.003 and +0.006 μB per formula unit.", "The remaining notes are on the crystal's structure and ground state.", "The magnetic order is undecided, since the lowest states are too close to rank with confidence.", "The gap depends on the order: in r²SCAN+U and on the same k-points, another state, with opposed spins and no net moment, has a gap of 0.25 eV.", "The crystal comes out as a metal with its U, which suits insulators: a U favours moments, and an order of charges or orbitals that would open a gap can be missed."]}, "run_times": {"this_property": ["r²SCAN+U relaxation in a fixed cell, 7 runs (32 atoms, 200 k-points, spin-polarised): from 88 s (3 steps) to 4.4 min (6 steps) on 16 vCPUs (AMD EPYC), summing to 23 min."]}}